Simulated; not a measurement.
{"formula": "CaSn(BO3)2", "space_group": "R-3", "property": "vacancy", "of": {"defect": "O vacancy", "charge": 0}, "method": {"name": "r²SCAN supercell, relaxed in a fixed cell", "program": "dft", "known_error": "In 25 pure metals the vacancy's energy was 0.3 eV from the measured one on average and up to 1.1 eV off, and O's in twelve oxides 0.8 eV and up to 1.9; no alloy or metallic compound was checked, and of magnetic compounds only two oxides, whose O vacancies were 0.3 and 0.9 eV too high."}, "notes": ["It is in a supercell of 130 atoms that repeats every 11.5 Å.", "In the compound the chemical potential of O is at most its element's, and wherever it is lower, the vacancy costs less by as much.", "Only the neutral defect was calculated, though in a crystal with a gap a charged one may cost less.", "The values leave out spin–orbit coupling.", "The remaining notes are on the crystal's structure and ground state.", "The gap in r²SCAN is typically 20 to 30% too narrow, by our tests."], "structure": {"cell": {"a": 4.868, "c": 16.104}, "sites": [["Ca", "3a", 0, 0, 0], ["Sn", "3b", 0, 0, 0.5], ["B", "6c", 0, 0, 0.2396], ["O", "18f", 0.0292, 0.7331, 0.2419]], "relaxed_in": "r²SCAN", "starting_structure": "a measured one from the Crystallography Open Database"}, "values": {"formation_energy_with_its_atom_put_in_its_element_eV": 5.53, "the_same_with_no_atom_moved_eV": 6.31, "element_as": "O₂ molecules", "change_of_net_moment_muB": 0.0}, "ground_state": {"method": "r²SCAN", "program": "dft", "energy_above_hull_meV_per_atom": 0, "magnetic_order": "none"}, "notes_on_the_results": {"notes": ["Relaxing moves the nearest atom, B, by 0.15 Å inwards. The distances that shorten by 0.4 Å or more, to under 3.6 Å, are 1 B–Sn from 3.05 to 2.50 Å and 1 O–Sn from 4.19 to 3.58 Å.", "The crystal's gap in r²SCAN is 4.73 eV, and the vacancy leaves 2.0 electrons in it, about 1.1 eV above the valence band.", "A learned potential (PET-OMat) gave DFT its first guess, and found no other low minimum by pushing the atoms around this vacancy. From the undistorted crystal, DFT reached the same energy."]}, "run_times": {"this_property": ["The learned potential PET-OMat, relaxations of a supercell with a vacancy (129 atoms, 1 defect position): 2.6 min on 16 vCPUs (AMD EPYC).", "r²SCAN relaxation in a fixed cell, 3 runs (2×2×2 k-mesh): from 68 s (129 atoms, 8 steps) to 88 s (129 atoms, 6 steps) on 16 vCPUs (AMD EPYC), summing to 3.7 min.", "r²SCAN single point, 7 runs: from 11 s (10 atoms, 351 k-points) to 2.1 min (129 atoms, 3×3×3 k-mesh) on 16 vCPUs, summing to 8.5 min.", "r²SCAN single point (10 atoms, 104 k-points): 15 s on 4 vCPUs (AMD EPYC).", "Together these used 4.0 vCPU-hours.", "Its runs, timed or not, include those on the perfect crystal, but not any shared ones behind its element's energy."]}}